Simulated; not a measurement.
{"formula": "TbAuIn", "space_group": "P-62m", "property": "electric field gradients and quadrupole couplings", "method": {"name": "r²SCAN", "program": "our DFT code", "known_error": "These runs use's own PAW data, which differ from the ground state's."}, "notes": ["The gradients are for atoms at rest. Vzz is the tensor's principal value of largest size. A coupling is the size of eQVzz/h, for the isotope's tabulated quadrupole moment Q (Stone, IAEA, INDC(NDS)-0833, 2021). A site's number counts its element's sites in the structure's order.", "Spin–orbit coupling is left out, which can move the gradients at and beside Au and In. In our tests it moved some heavy elements' by next to nothing, and Bi's in Bi₂Se₃ by over half.", "In our tests on five metals of lanthanides with 4f in the core, each relaxed in both codes, our DFT code's and VASP's gradients at atoms other than the lanthanide and Pt differed by up to a quarter, and small ones and their asymmetries by more.", "Any hyperfine field from the 4f moments of Tb is left out.", "The remaining notes are on the crystal's structure and ground state.", "Tb is calculated as trivalent, with its 4f electrons held in the core, so their moment and levels are left out. Its PAW file is pslibrary's, regenerated with an added f projector that was set by agreement with VASP.", "The ground state's values with spin–orbit coupling are our DFT code's without it, plus the changes that VASP finds in r²SCAN, since our DFT code can't add it with our PAW files that hold 4f electrons in the core."], "caution": "Some of these results are doubtful; see the notes after them.", "structure": {"cell": {"a": 7.758, "c": 3.938}, "sites": [["Tb", "3f", 0.4038, 0, 0], ["Au", "1a", 0, 0, 0], ["Au", "2d", "1/3", "2/3", 0.5], ["In", "3g", 0.7386, 0, 0.5]], "relaxed_in": "r²SCAN", "starting_structure": "a measured one from the Crystallography Open Database"}, "values": {"sites": {"Tb": {"Vzz_1e21_V_per_m2": null}, "Au1": {"Vzz_1e21_V_per_m2": 15.4, "asymmetry": 0.0, "Vzz_axis": "along c", "isotope": "197Au", "quadrupole_coupling_size_MHz": 204, "highest_NQR_line_MHz": 102}, "Au2": {"Vzz_1e21_V_per_m2": 20.7, "asymmetry": 0.0, "Vzz_axis": "along c", "isotope": "197Au", "quadrupole_coupling_size_MHz": 274, "highest_NQR_line_MHz": 137}, "In": {"Vzz_1e21_V_per_m2": -6.34, "asymmetry": 0.43, "isotope": "115In", "quadrupole_coupling_size_MHz": 118, "highest_NQR_line_MHz": 19.4}}}, "ground_state": {"method": "r²SCAN", "program": "our DFT code", "energy_above_hull_meV_per_atom": 0, "magnetic_order_without_4f_moments": "none"}, "notes_on_the_results": {"notes": ["In 10²¹ V/m², Vzz comes out as −6.5 (asymmetry 0.78) at Tb. That isn't given as a value, since the 4f electrons are frozen as a round shell, which leaves out their own gradient.", "At Au1, a coarser mesh of k-points changes the gradient by 15%.", "By Löwdin's projections in our DFT code, Au1's d orbitals hold 9.55 electrons, and dxy + dx²−y² − (dxz + dyz)/2 − dz² is 0.00, with z along the axis of Vzz; Au2's d orbitals hold 9.54 electrons, and dxy + dx²−y² − (dxz + dyz)/2 − dz² is −0.02, with z along the axis of Vzz. These counts move charge from anions to cations, so they compare only between sites with like neighbours, and to about 0.03 electron. A positive imbalance makes Vzz more positive, but uneven p orbitals, which aren't counted, often outweigh it.", "The gradient at Au1 and Au2 is less sure than the known error says. Those of linear gold(I) were 11 to 38% too small, and those of square-planar gold(III) up to 1.9 mm/s off, most of all where the measured one is near zero.", "At In, a coarser mesh of k-points may change the gradient by up to a quarter, or by 0.04 × 10²¹ V/m² where it is small.", "The remaining notes are on the crystal's structure and ground state.", "Learned potentials relaxed some other structures of this formula and put them higher, and DFT didn't calculate them, so one may still be lower."]}, "run_times": {"this_property": ["Our DFT code, r²SCAN single point with electric field gradients (9 atoms, 2,541 k-points): 2.2 min on 4 vCPUs (Intel Xeon).", "Our DFT code, r²SCAN single point with electric field gradients on a coarser k-mesh as a check (9 atoms, 1,024 k-points): 40 s on 4 vCPUs (Intel Xeon).", "Our DFT code, r²SCAN single point (9 atoms, 637 k-points): 40 s on 4 vCPUs (AMD EPYC).", "Together these used 14 vCPU-minutes."]}}